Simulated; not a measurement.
{"formula": "Sr2InRuO6", "space_group": "P2_1/c", "property": "orbital make-up of the electronic states", "method": {"name": "r²SCAN, with Löwdin's projections of the states", "program": "our DFT code", "known_error": "In our tests on 61 crystals, our DFT code and VASP agreed within 0.05 eV on a centre and 1 point on a share nine times in ten, but another choice of orbitals often changes a share by 10 to 60% of itself, and typically moves a centre by 0.1 eV, or by 0.3 for an early metal's d and 0.7 for a metal's p."}, "notes": ["Our DFT code projects the states on free atoms' orbitals, made orthogonal by Löwdin's method, and our own script averages over energy, so counts and shares are approximate.", "A shell's centre is the mean energy of the middle 80% of its filled states, over all its element's atoms, and its marks are the means around their 10% and 90% points. Its count includes its share of the bonds, so a formally empty shell has one too.", "What a shell has below the lowest energy that is counted, as in the 2s bands of N, O and F, is left out, so its count can be short.", "Energies are from the valence-band top, and states are counted down to −12 eV, or −17 for In 5s. A shell may have gaps between its marks, so its centre is a mean and needn't be a level. Weight in a distant band can pull a mark far out, and the centre too.", "The shares of the highest filled and the lowest empty state are means over any states that are degenerate with them. Those within 0.3 eV can differ, since a flatter band nearby can outweigh that state.", "The rest of the states lies in shells that aren't named, such as most elements' outer s, or in no orbital, as between the atoms. Most metals' empty p shells aren't projected on, so their neighbours' counts and shares take in part of that weight.", "The empty d shell of Sr is projected on for the shares, and not for the counts.", "The d shell of Sr is wide enough to take in part of the neighbours' states, so its weight in the filled states can be too high.", "These states are calculated without spin–orbit coupling, which would split In 5p.", "The remaining notes are on the crystal's structure and ground state.", "r²SCAN can choose the wrong magnetic order, or give one to a crystal that really has none."], "caution": "The crystal's structure or ground state is in some doubt; see the notes after the results.", "structure": {"cell": {"a": 5.689, "b": 5.7, "c": 9.83, "beta": 125.15}, "sites": [["Sr", "4e", 0.2563, 0.0308, 0.7503], ["In", "2a", 0, 0, 0], ["Ru", "2d", 0.5, 0, 0.5], ["O", "4e", 0.1938, 0.0133, 0.262], ["O", "4e", 0.2639, 0.7054, 0.0352], ["O", "4e", 0.3333, 0.2274, 0.0365]], "relaxed_in": "r²SCAN", "starting_structure": "a calculated one from the Alexandria database"}, "values": {"filled_shells": {"In 5s": {"electrons_per_atom": 0.5, "centre_eV": -6.21, "lower_mark_eV": -7.0, "upper_mark_eV": -3.3}, "In 5p": {"electrons_per_atom": 0.7, "centre_eV": -4.09, "lower_mark_eV": -5.8, "upper_mark_eV": -1.7}, "Ru 4d": {"electrons_per_atom": 5.5, "centre_eV": -4.16, "lower_mark_eV": -6.0, "upper_mark_eV": -0.3}, "O 2p": {"electrons_per_atom": 5.0, "centre_eV": -2.58, "lower_mark_eV": -5.4, "upper_mark_eV": -0.9}}, "shares_within_0.3_eV_of_the_valence_band_top_percent": {"O 2p": 57, "Ru 4d": 37, "Sr 4d": 3, "the rest": 3}, "shares_within_0.3_eV_of_the_conduction_band_bottom_percent": {"Ru 4d": 63, "O 2p": 30, "Sr 4d": 3, "In 5p": 1, "In 5s": 1, "the rest": 3}, "shares_of_the_highest_filled_state_percent": {"O 2p": 58, "Ru 4d": 37, "Sr 4d": 3, "the rest": 2}, "shares_of_the_lowest_empty_state_percent": {"Ru 4d": 64, "O 2p": 25, "In 5s": 3, "Sr 4d": 3, "the rest": 5}}, "ground_state": {"method": "r²SCAN", "program": "our DFT code", "energy_above_hull_meV_per_atom": 0, "magnetic_order": "antiferromagnetic"}, "notes_on_the_results": {"notes": ["The remaining notes are on the crystal's structure and ground state.", "Without a U, the gap in r²SCAN of a compound with moments on an open d shell can be several times too narrow.", "The ground state leaves out spin–orbit coupling, which is strong on Ru, and can change or remove the moments, and with them the order and any gap."]}, "run_times": {"this_property": ["Our DFT code, r²SCAN single point with density of states, 2 runs (40 atoms, 3×3×3 k-mesh, 7×7×7 k-mesh for the density of states, spin-polarised): 3.0 min each on 16 vCPUs (AMD EPYC).", "Of these, the runs added for the analysis of the shells (methods run: r²SCAN) used 48 vCPU-minutes.", "Of these, the runs added for the analysis of the band edges (methods run: r²SCAN) used 49 vCPU-minutes.", "A calculation may also rest on runs that weren't added for it."]}}